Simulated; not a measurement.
{"formula": "Rb3ZnBr5", "space_group": "Pnma", "property": "effective masses", "method": {"name": "r²SCAN+rVV10 without spin–orbit coupling or phonons, as the bare bands' conductivity masses, averaged over each edge's carriers at 300 K", "program": "The DFT code and BoltzTraP2 26.3.1", "known_error": "We have no test on bands as narrow as its holes', whose masses depend strongly on the functional, and whose real carriers often hop as small polarons, while in our tests the electrons' masses of 12 semiconductors were 8% off HSE06's."}, "notes": ["A carrier's mass is the harmonic mean over directions.", "The distance to the next band is the least at one k-point, among the states within 0.1 eV of the edge.", "A density-of-states mass gives the effective density of states at 300 K, and can lie under the conductivity mass where a band isn't parabolic.", "The remaining notes are on the crystal's structure and ground state.", "The gap of a halide in r²SCAN+rVV10 is typically 25 to 35% too narrow, by our tests."], "values": {"electron_mass_mₑ": 0.38, "electron_masses_by_direction_mₑ": {"along b": 0.35, "along c": 0.4, "along a": 0.41}, "electron_density_of_states_mass_mₑ": 0.38, "effective_density_of_conduction_states_at_300_K_per_cm3": 5.8e+18, "conduction_bottom_at": "Γ", "distance_to_the_next_conduction_band_eV": 0.73, "hole_mass_mₑ": 5.1, "hole_masses_by_direction_mₑ": {"along c": 2.5, "along a": 9.5, "along b": 12}, "hole_density_of_states_mass_mₑ": 4.5, "effective_density_of_valence_states_at_300_K_per_cm3": 2.4e+20, "valence_top_at": "Γ", "distance_to_the_next_valence_band_eV": 0.0}, "structure": {"cell": {"a": 8.946, "b": 10.442, "c": 13.182}, "sites": [["Rb", "4c", 0.0844, 0.25, 0.0473], ["Rb", "8d", 0.0825, 0.0168, 0.3281], ["Zn", "4c", 0.1898, 0.25, 0.607], ["Br", "4c", 0.1339, 0.25, 0.7849], ["Br", "4c", 0.3299, 0.25, 0.2658], ["Br", "4c", 0.4614, 0.25, 0.9904], ["Br", "8d", 0.1874, 0.5547, 0.0632]], "relaxed_in": "r²SCAN+rVV10", "starting_structure": "a calculated one from the Materials Project"}, "ground_state": {"method": "r²SCAN+rVV10", "program": "dft", "energy_above_hull_meV_per_atom": 0, "magnetic_order": "none"}, "run_times": {"this_property": ["r²SCAN+rVV10 single point with band energies, 6 runs (36 atoms, 8 k-points): from 14 s (bands at 9 k-points) to 2.6 min (bands at 320 k-points) on 16 vCPUs (AMD EPYC), summing to 8.2 min.", "BoltzTraP2, band interpolation and Boltzmann transport (36 atoms, 15 bands, 222 irreducible k-points): 8 s on 4 vCPUs (AMD EPYC).", "Together these used 2.2 vCPU-hours."]}}